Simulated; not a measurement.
{"formula": "SrNpIrO6", "space_group": "P-31c", "property": "Bader charges", "method": {"name": "r²SCAN+U (U = 1 eV on Np), with Bader's analysis of the density", "program": "our DFT code", "known_error": "In our tests on over 100 crystals, our DFT code's and VASP's mean charges of an element differed by 0.01 e in the median, and by about 0.3 e at most, in perchlorates, where our DFT code's match a calculation with all the electrons."}, "notes": ["A Bader charge is not an oxidation state: in a salt it's usually smaller, and in an alloy it also counts how the atoms share the space.", "Our own script averages the atoms' charges, and gives any maximum of the density on a bond between two like atoms of a non-metal or metalloid to those atoms.", "The values leave out spin–orbit coupling.", "The remaining notes are on the crystal's structure and ground state.", "The ground state's moments on neptunium are the spins alone, without the orbital moments that spin–orbit coupling brings. The real moments on neptunium, and their order, may be quite different, or they may vanish.", "The magnetic orders were compared without spin–orbit coupling, which is strong on Ir, and can change which is lowest.", "r²SCAN+U can choose the wrong magnetic order, or give one to a crystal that really has none."], "caution": "The crystal's structure or ground state is in some doubt; see the notes after the results.", "structure": {"cell": {"a": 5.308, "c": 11.073}, "sites": [["Sr", "2b", 0, 0, 0], ["Np", "2c", "1/3", "2/3", 0.25], ["Ir", "2d", "2/3", "1/3", 0.25], ["O", "12i", 0.0129, 0.3656, 0.6479]], "relaxed_in": "r²SCAN+U (U = 1 eV on Np)", "starting_structure": "a calculated one from the Alexandria database"}, "values": {"mean_charges_e": {"Sr": 1.7, "Np": 2.75, "Ir": 1.81, "O": -1.04}, "mean_basin_volumes_Å3": {"Sr": 17.8, "Np": 14.4, "Ir": 12.2, "O": 15.1}}, "ground_state": {"method": "r²SCAN+U", "program": "our DFT code", "energy_above_hull_meV_per_atom": 110, "magnetic_order": "antiferromagnetic"}, "notes_on_the_results": {"notes": ["The remaining notes are on the crystal's structure and ground state.", "In its magnetic order, a distortion strains the crystal by up to 1.0% and shifts atoms by up to 0.05 Å, which is averaged out in the structure that is given.", "The ground state's band edges weren't searched for again with spin–orbit coupling, so its gap with that may be too wide.", "The crystal has moments on Ir, which has no U, and in our tests on such compounds the gap in r²SCAN+U was typically a third of HSE06's."]}, "run_times": {"this_property": ["Our DFT code, r²SCAN+U single point with Bader charges (36 atoms, 72 k-points, spin-polarised): 2.1 min on 16 vCPUs (Intel Xeon)."]}}